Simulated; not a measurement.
{"formula": "Cs2SnS14", "space_group": "P2_1/c", "property": "relaxed structure and formation energy", "method": {"name": "r²SCAN+rVV10", "program": "dft"}, "notes": ["The values with spin–orbit coupling rest on a further run, with no atom moved. All the others leave it out.", "The hull is built from a list of measured and predicted phases of these elements, in the same method. Most of those were relaxed by a learned potential and then loosely by DFT, which in a few left the potential's cell as it was.", "A label such as Cs1 counts that element's sites, in the structure's order.", "The formation energy is relative to bcc Cs, grey Sn and orthorhombic S₈.", "Our list of phases has no other structure of this formula, so none was compared.", "The gap in r²SCAN+rVV10 is typically 20 to 30% too narrow, by our tests."], "values": {"formation_energy_eV_per_atom": -0.425, "energy_above_hull_meV_per_atom": 0, "cohesive_energy_eV_per_atom": 3.25, "band_gap_eV": 1.78, "gap_is_direct": true, "least_direct_gap_eV": 1.78, "density_g_per_cm3": 2.95, "volume_Å3_per_atom": 27.56, "magnetic_order": "none", "formation_energy_with_spin_orbit_eV_per_atom": -0.424, "band_gap_with_spin_orbit_eV": 1.78, "least_direct_gap_with_spin_orbit_eV": 1.78, "dimensions_of_bonding": 3, "is_polar": false, "nearest_neighbours_Å": {"S–S": 2.04, "Sn–S": 2.59, "Cs–S": 3.52}, "neighbours": {"Cs1": "15 S at 3.52 to 4.25 Å [2 more S at 4.55 to 4.63 Å]", "Cs2": "13 S at 3.54 to 3.96 Å [1 more S at 4.29 Å]", "Sn": "6 S at 2.59 to 2.62 Å [SnS₆ octahedron, angles 80 to 103°]", "S1 and S12": "1 S at 2.04 to 2.06 Å, 1 Sn at 2.59 to 2.62 Å (S–S–Sn 105 to 113°) and 1 Cs at 3.52 to 3.71 Å", "S2 and S10": "2 S at 2.06 to 2.07 Å (104 to 107° apart) and 1 Cs at 3.60 to 4.02 Å", "S3, S5, S6, S8, S11 and S13": "2 S at 2.04 to 2.07 Å (102 to 109° apart) and 2 Cs at 3.57 to 4.16 Å", "S4, S7, S9 and S14": "1 S at 2.04 to 2.06 Å, 1 Sn at 2.59 to 2.61 Å (S–S–Sn 100 to 111°) and 2 Cs at 3.54 to 3.96 Å"}, "lowest_mixture_of_other_formulas": [{"formula": "S", "share_of_atoms": 0.412}, {"formula": "CsSnS4", "space_group": "P2_1/c", "share_of_atoms": 0.353, "formation_energy_eV_per_atom": -0.735, "structure_is_by_analogy": true}, {"formula": "CsS3", "space_group": "P-1", "share_of_atoms": 0.235, "formation_energy_eV_per_atom": -0.687, "structure_is_from": "the Materials Project"}], "energy_above_that_mixture_meV_per_atom": -4}, "measured": ["Measured: band gap 2.44 eV.", "Measured: density 2.92 g/cm³ (monoclinic, single crystal, X-ray density)."], "structure": {"cell": {"a": 6.951, "b": 18.612, "c": 15.176, "beta": 107.34}, "sites": [["Cs", "4e", 0.0581, 0.1995, 0.4771], ["Cs", "4e", 0.2942, 0.5477, 0.6657], ["Sn", "4e", 0.3713, 0.675, 0.3294], ["S", "4e", 0.0042, 0.2189, 0.2273], ["S", "4e", 0.0107, 0.6713, 0.7609], ["S", "4e", 0.0363, 0.5242, 0.1936], ["S", "4e", 0.2061, 0.5492, 0.3242], ["S", "4e", 0.2131, 0.0384, 0.6357], ["S", "4e", 0.2593, 0.6425, 0.8693], ["S", "4e", 0.2562, 0.135, 0.0984], ["S", "4e", 0.2707, 0.0867, 0.9783], ["S", "4e", 0.3136, 0.6725, 0.4915], ["S", "4e", 0.3132, 0.5301, 0.0517], ["S", "4e", 0.3987, 0.1667, 0.9191], ["S", "4e", 0.4379, 0.6826, 0.1704], ["S", "4e", 0.4504, 0.0893, 0.3645], ["S", "4e", 0.4897, 0.6926, 0.8354]], "relaxed_in": "r²SCAN+rVV10", "before_relaxation": {"source": "a calculated one from the Materials Project", "space_group": "P2_1/c", "cell": {"a": 7.128, "b": 18.843, "c": 15.571, "beta": 107.72}, "sites": [["Cs", "4e", 0.0553, 0.2007, 0.4776], ["Cs", "4e", 0.296, 0.5486, 0.6657], ["Sn", "4e", 0.365, 0.6754, 0.331], ["S", "4e", 0.0021, 0.218, 0.227], ["S", "4e", 0.012, 0.6743, 0.7581], ["S", "4e", 0.0449, 0.5255, 0.1949], ["S", "4e", 0.2069, 0.5496, 0.3229], ["S", "4e", 0.2188, 0.0345, 0.6384], ["S", "4e", 0.2473, 0.6435, 0.8658], ["S", "4e", 0.2693, 0.1354, 0.0977], ["S", "4e", 0.2777, 0.09, 0.9792], ["S", "4e", 0.3124, 0.6716, 0.49], ["S", "4e", 0.3215, 0.5341, 0.0594], ["S", "4e", 0.4061, 0.1683, 0.9233], ["S", "4e", 0.4362, 0.6838, 0.177], ["S", "4e", 0.4523, 0.0925, 0.3564], ["S", "4e", 0.4794, 0.6928, 0.84]]}}, "notes_on_the_results": {"notes": ["DFT reaches this structure both by itself and after a learned potential has taken the relaxation's first steps. No distortion of lower symmetry was looked for, except any that an order of spins or orbitals brings, so the crystal may be unstable against one.", "The relaxed crystal is itself among the listed phases, one from the Materials Project, and the Materials Project or the COD lists a sample in its space group.", "No moments survive from a start with parallel spins.", "The band gap is direct, at Γ."], "on_the_method": {"known_error": "On compounds with a large volume per atom in our tests, it missed measured formation enthalpies by 0.06 eV per atom and volumes by 1.7% on average. Its competing phases and elements may have used any of our builds. Put on one zero, their energies agreed within 0.13 meV per atom in nine of ten, but about one magnetic run in fifty ended in another state."}}, "run_times": {"relaxation_and_ground_state": ["The learned potential PET-MAD, first guess at the structure, which DFT may not use (68 atoms): 18 s on 4 vCPUs (Intel Xeon).", "r²SCAN+rVV10 single point, 4 runs (68 atoms): from 9 s (6 k-points) to 87 s (24 k-points) on 16 vCPUs, summing to 2.2 min.", "r²SCAN+rVV10 relaxation, 2 runs (68 atoms, 6 k-points): 30 s (7 steps) and 39 s (9 steps) on 16 vCPUs (AMD EPYC).", "r²SCAN+rVV10 single point with band energies, 2 runs (68 atoms, 6 k-points): 19 s (bands at 12 k-points) and 32 s (bands at 33 k-points) on 16 vCPUs (AMD EPYC).", "r²SCAN+rVV10+SOC single point with band energies (68 atoms, 6 k-points, bands at 13 k-points): 2.4 min on 16 vCPUs (AMD EPYC).", "Together these used 1.8 vCPU-hours."]}}